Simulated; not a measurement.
{"formula": "RuSe2", "space_group": "Pa-3", "property": "point defect", "of": {"defect": "I on Se's site"}, "method": {"name": "r²SCAN supercell at one k-point, searched from several starting structures in PBEsol, corrected for its size, and set against HSE06's band edges", "program": "VASP 6.6.1, with our DFT code for the band edges and the permittivity, and pydefect 0.10.1 for the correction"}, "notes": ["Charges from +1 to −1 were calculated, in a supercell of 48 atoms whose images lie 10.3 Å apart. There, at one mean-value k-point, away from Γ, VASP relaxed ten defect structures with PBEsol, and then, with r²SCAN, the best at each charge that the defect held. A relaxation stops, often at its first step in the second functional, once it is predicted to gain under 4 meV more in the first or 8 meV in the second, and that gain is counted. One that runs out of steps may have up to 50 meV left. The size correction (after Kumagai and Oba) uses a static permittivity of 21.", "I₂ is taken as no richer than at 1000 K and 1 bar, and all else is at 0 K.", "Only the nearest neighbours are listed, so longer bonds may be left out."], "caution": "Some of these results are doubtful; see the notes after them.", "structure": {"cell": {"a": 5.971}, "sites": [["Ru", "4a", 0, 0, 0], ["Se", "8c", 0.3803, 0.3803, 0.3803]], "relaxed_in": "r²SCAN", "starting_structure": "a measured one from the Crystallography Open Database"}, "values": {"host_band_gap_eV": 1.26, "stable_charges": [1, 0], "transition_levels": [{"charges": "+1/0", "above_valence_band_eV": 1.25, "below_conduction_band_eV": 0.01, "kind": "shallow donor"}], "formation_energy_with_fermi_level_at_valence_band_top_eV": {"+1": 0.82, "0": 2.07}, "formation_energy_with_fermi_level_in_mid_gap_eV": 1.45, "growth_for_these_energies": {"favours_the_defect": "most", "chemical_potentials_from_elements_at_0_K_eV": {"I": -1.06, "Se": -0.79}, "in_equilibrium_with": ["I₂ gas at 1000 K and 1 bar", "elemental Ru"]}}, "ground_state": {"method": "r²SCAN", "program": "our DFT code", "energy_above_hull_meV_per_atom": 0, "magnetic_order": "none"}, "notes_on_the_results": {"notes": ["Aligned by the mean electrostatic potential, HSE06's valence-band top lies 0.56 eV below r²SCAN's, and its conduction-band bottom 0.21 eV above r²SCAN's, whose gap is 0.49 eV with the supercell's settings. Unless it is said below, a deep level stays put while those edges move, so its depth changes by that edge's shift.", "The level (+1/0) is shallow: no deeper state of its electron was found by a search that began in PBEsol, and a hydrogen-like model with a calculated band mass of 0.33 free-electron masses binds it by roughly 0.01 eV.", "At a charge of +1, it has 3 Ru at 2.55 Å and 1 Se at 2.65 Å, where Se had 1 Se at 2.48 Å and 3 Ru at 2.49 Å.", "This method can miss carriers that trap themselves on low-spin Co in its oxides, so it may miss one on Ru here, and a shallow level may in truth be deep. At a charge of −1 the extra electrons spread widely from each of the search's usual starting structures that settled in PBEsol, whose conduction band lies too low. So four distorted starting structures were relaxed again at a k-point where that band lies 0.65 eV higher. None gave a settled structure with those electrons localised in the gap. A DX centre isn't ruled out.", "The remaining notes are on the crystal's structure and ground state.", "At its size, the gap in r²SCAN is typically 20 to 40% too narrow, by our tests, and can be under half the real one."], "on_the_method": {"known_error": "Twenty donors' levels were 0.15 eV from measured ones on average, but the seven deeper than 0.1 eV were 0.4 off and the worst 1.4; formation energies were 0.5 eV off for Schottky and Frenkel pairs, nearly all in halides, and a like calculation of neutral oxygen vacancies was 0.8 eV off."}}, "run_times": {"this_property": ["Our DFT code, r²SCAN single point (12 atoms, 54 k-points): 4 s on 4 vCPUs (AMD EPYC).", "Our DFT code, HSE06 single point (12 atoms, 5×5×5 k-mesh): 40 s on 16 vCPUs (Intel Xeon).", "Our DFT code, r²SCAN single point with band energies (12 atoms, 5×5×5 k-mesh, bands at 4 k-points): 4 s on 4 vCPUs (AMD EPYC).", "Our DFT code, r²SCAN DFPT Γ-point phonons, permittivity and Born charges with their ground state (12 atoms, 108 k-points, further k-points of its own for the field's response): 57 s on 16 vCPUs (AMD EPYC).", "pydefect, finite-size charge corrections, 9 runs: 1 s each on 4 vCPUs (AMD EPYC), summing to 9 s.", "Its runs, timed or not, include those on the perfect crystal, and any on an element, but not those behind its hull of competing phases."]}}